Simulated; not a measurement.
{"fragment": "SiH2Cl2", "formula": "SiH2Cl2", "covered_by": "tmm*, 2 in the cell, or 2.1 a nm²", "abbreviations": {"tmm": "trimethylenemethane, C4H6"}, "face": "CsCl-type RuSi(110)", "about": "Part of a network of reactions for the thermal atomic layer deposition of RuSi on itself. The slab was cut from the crystal at rev-vdW-DF2's lattice (a = 2.931 Å), and is 6.3 Å thick, with its lowest 50% of atoms held and Ru and Si outermost. In rev-vdW-DF2 it had the lowest surface energy of 8 endings of 5 low-index faces that aren't polar, each in its smallest cell, at chemical potentials midway between those of the film's equilibria with its two neighbouring solids. In rev-vdW-DF2's tests of this slab with Cl, CO and an adatom, a finer k-mesh than the energies' moved an energy of adsorption by up to 0.03 eV (1.5%), a wider cell (where the site was the same) by 0.02 eV (1.1%), and more held layers by 0.04 eV (2.2%), where the percentages are of those energies' mean size. The film is taken to be this form of the crystal, though it may grow in another, or be amorphous.", "method": "Plane-wave PAW DFT in our DFT code. rev-vdW-DF2 made the structures and vibrations, from starts that learned potentials proposed, and r²SCAN+rVV10, optB88-vdW and RPBE are single points on those structures. optB88-vdW is close kin to rev-vdW-DF2, so their agreement shows little. RPBE has no dispersion, so it binds large fragments too weakly, to the slab and to each other. A star marks what is adsorbed. Energies are electronic, with no zero-point energy unless they say so. PET-MAD ran with D3 dispersion. The slab is Ru32Si32, with its lowest 32 atoms held, in a cell of 0.97 nm² by 25 Å, with a dipole correction. Its k-mesh is 2×2 shifted for structures and 3×3 for energies, which are extrapolated from a Gaussian smearing of 0.2 eV. Each energy had a search for lower electronic states. rev-vdW-DF2's also tested for a magnet, and the other methods have spin only where it found one. In a bond or a structure the slab's atoms are marked (s) and the layer's (l), and z is from the slab's highest atom under the layer alone. Atoms count as bonded within 1.22 times the sum of their covalent radii plus 0.1 Å, and hollows of different stacking aren't told apart. Wavenumbers are with the slab held still, so by the reduced mass the stretch of a bond to one of its atoms is too low, by up to about half where that atom is much the lighter. The layer is held still too, so the stretch of a heavy atom's bond to one of its light atoms can be several times too low. The layer's copies are spectators, and whatever the equation names is added to them. Every structure has that same count, which stay whole on the slab but are arranged anew, and its energy is taken against the layer alone, as its own search arranged it, which needn't be the lowest way. What is added can squeeze the spectators into the rest of a small cell, which can cost more than on a wide face at this coverage. Only a metal atom that is added, bare or in a complex, may bond to spectators, and not if one of its ligands is their like. Any other bond to one counts as another species, and so as another step. Whether such a layer would form, or last at a process's temperature, isn't tested here.", "the_layer_alone_in_rev-vdW-DF2": {"copies_by_their_bonds": {"C to 1 Ru (×2); C to 1 Si": 2}}, "known_errors": ["Against 9 binding energies of H, O and small molecules on Ru, Rh and Ir, derived from measurements, the mean absolute error was 0.33 eV (29% of the mean size) in rev-vdW-DF2, 0.49 (43%) in r²SCAN+rVV10, 0.33 (29%) in optB88-vdW and 0.29 (25%) in RPBE. In rev-vdW-DF2, all of them were too strong. RPBE's error is mostly that of NH₃ and two alkanes, which it binds too weakly or not at all. In rev-vdW-DF2, 7 differences between them of over 0.2 eV (0.61 on average) were 25% off, and 100% had the right sign. So rev-vdW-DF2 missed our pass mark (0.2 eV and 25%, with differences under 50% off and 85% right in sign). Trends between faces are barely tested. No measured case had a halogen, a precursor or a large ligand, or was on Mo or a compound.", "That check is of clean faces. Among spectators only two values were checked, water's binding among O on Ru and CO's barrier to burning among O on Rh (with 0.44 of a layer, against the measured 0.5), and the mean absolute error was 0.18 eV (20% of the mean size) in rev-vdW-DF2, 0.33 (37%) in r²SCAN+rVV10, 0.18 (21%) in optB88-vdW and 0.27 (30%) in RPBE. These are too few for a pass.", "A lower arrangement may exist. A fragment that is no step's reactant has seldom had such a start.", "Of 161 random states and tops on covered faces, a search twice as long from another seed found one lower by over 0.1 eV for 29 (18%), by 1.12 eV at most, and only a higher one for 25. It found one for 1 of the 2 that had none.", "In 14 random cases with no spin in the narrower cells, VASP's r²SCAN+rVV10 gave the saddles' heights over their two ends within 0.008 eV of this program's on average (1.0% of their mean size), and 0.04 eV at worst."], "search": "The learned potential PET-MAD relaxed 56 starts, and then 32 changes to the lowest. The starts brought the free molecule down onto the layer or into a hole in it, or took its poses from the clean face, so a lower form may lie behind a barrier. Some were set aside, as it broke up (15 starts). Another learned potential relaxed the lowest again. DFT relaxed 6 of the proposed structures.", "reaction": "SiH2Cl2(g) → SiH2Cl2*", "its_energy_eV": {"covered": {"rev-vdW-DF2": -1.31, "r²SCAN+rVV10": -1.43, "optB88-vdW": -1.26, "RPBE": 0.01, "range": "1.44 eV, 144% of their mean size (0.17 eV without RPBE)", "signs": "too near zero to tell"}, "clean": {"rev-vdW-DF2": -1.69, "r²SCAN+rVV10": -1.89, "optB88-vdW": -1.51, "RPBE": -0.79}}, "rise_from_the_clean_face_eV": {"rev-vdW-DF2": 0.38, "r²SCAN+rVV10": 0.47, "optB88-vdW": 0.26, "RPBE": 0.79, "range": "0.53 eV, 112% of their mean size (0.21 eV without RPBE)", "signs": "agree"}, "entrance": "PET-MAD pressed the molecule through the layer onto the slab and lifted it off in several ways, and DFT relaxed only the highest point of the lowest one or two, with the height of its centre held and springs that keep its bonds from stretching far, which can raise it. A point whose layer then moved by over 0.8 Å is passed over, so the easiest way in may be lower. It lay 4.3 Å from the slab, and at -0.34 eV against the free molecule in rev-vdW-DF2. So no clear barrier over the gas was seen, but the potential may hide one further in. The layer moved by up to 0.5 Å in that relaxation, so a point further in may lie higher.", "in_rev-vdW-DF2": {"bonded": "Si to 2 Ru; H to 1 Ru (×2)", "bonded_on_the_clean_face": "Si to 2 Ru; H to 1 Ru (×2)", "bonds_to_the_slab_Å": {"Si2–Ru(s)": [2.38, 2.42], "H3–Ru(s)": [1.69], "H4–Ru(s)": [1.68]}, "own_bonds_Å": {"Cl1–Si2": 2.1, "Si2–H3": 1.75, "Si2–H4": 1.76, "Si2–Cl5": 2.11}, "bader_charge_e": -0.13, "bader_charges_e": {"Cl1": -0.73, "Si2": 2.03, "H3": -0.35, "H4": -0.33, "Cl5": -0.74}, "work_function_eV": {"the_layer_alone": 4.26, "with_it": 4.63}, "wavenumbers_cm-1": "55 105 113 143 147 240 279 442 470 476 509 906 974 1722 1761", "to_the_nearest_spectators_Å": ["H3–H(l) 2.16", "Cl5–H(l) 2.45"], "structure_Å": "Cl1 0.00 0.00 2.97; Si2 -1.50 0.67 1.66; H3 -2.16 -0.92 1.34; H4 -0.59 2.16 1.44; Cl5 -2.98 1.16 3.08; Ru(s) -2.33 -0.44 -0.28; Ru(s) -0.81 2.03 -0.22; H(l) -3.87 -1.82 2.31; H(l) -2.05 3.38 2.61"}, "doubts": ["Some of these results are doubtful; see the notes after them."], "notes_on_the_results": {"doubts": ["SiH2Cl2*, with the layer, moves an atom of the slab by about 0.76 Å, so it doesn't simply lie on the face as that was cut.", "In rev-vdW-DF2 4 of 6 starts of SiH2Cl2* didn't stay as they were. The lowest of those became SiHCl2* + H*, 0.03 eV above the given state, which may be short-lived.", "On PET-MAD 15 of 56 starts of SiH2Cl2* broke up, so it may split where it reaches the slab, as most of those starts put it in a ready hole in the layer. Its state is only the lowest that stayed whole.", "In rev-vdW-DF2 1 of 2 starts of SiH2Cl2* on the clean face didn't stay as they were. The lowest of those became SiHCl2* + H*, 0.47 eV above the given state, which may be short-lived.", "On PET-MAD 55 of 112 starts of SiH2Cl2* on the clean face broke up, so it may split as it lands. Its state is only the lowest that stayed whole."]}, "run_times": ["a search for a fragment's layers with the learned potential PET-MAD (124 atoms): 1,858 s on 16 vCPUs (AMD EPYC).", "anneals by molecular dynamics, and relaxations with a learned potential, and not DFT (84 atoms): 142 s on one shared H100.", "relaxations with a learned potential, and not DFT, 2 runs (84 to 89 atoms): 1 to 3 s each on one shared H100.", "rev-vdW-DF2 relaxation of a slab in our DFT code, 11 runs (84 to 89 atoms): 63 to 216 s each on 16 vCPUs (AMD EPYC, Intel Xeon).", "rev-vdW-DF2 single point on a slab in our DFT code, with a search for lower electronic states, 4 runs (84 to 89 atoms): 30 to 509 s each on 16 vCPUs (AMD EPYC, Intel Xeon).", "a search for a fragment's poses with the learned potential PET-MAD (69 atoms): 627 s on 16 vCPUs (AMD EPYC).", "a search for a fragment's poses among spectators with the learned potential PET-MAD (89 atoms): 749 s on 16 vCPUs (Intel Xeon).", "r²SCAN+rVV10 single point on a slab in our DFT code, with a search for lower electronic states, 3 runs (84 to 89 atoms): 103 to 204 s each on 16 vCPUs (AMD EPYC, Intel Xeon).", "optB88-vdW single point on a slab in our DFT code, with a search for lower electronic states, 3 runs (84 to 89 atoms): 32 to 54 s each on 16 vCPUs (AMD EPYC, Intel Xeon).", "RPBE single point on a slab in our DFT code, with a search for lower electronic states, 3 runs (84 to 89 atoms): 40 to 69 s each on 16 vCPUs (AMD EPYC, Intel Xeon).", "rev-vdW-DF2 force constants of an adsorbate by finite differences in our DFT code (89 atoms): 267 s on 16 vCPUs (AMD EPYC).", "rev-vdW-DF2 relaxation with a molecule's height held in our DFT code, with the learned potential PET-MAD choosing the steps, 2 runs (89 atoms): 56 to 323 s each on 16 vCPUs (AMD EPYC, Intel Xeon)."]}